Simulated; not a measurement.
{"formula": "PrAu2Al2", "space_group": "P4/nmm", "property": "Bader charges", "method": {"name": "r²SCAN, with Bader's analysis of the density", "program": "our DFT code", "known_error": "In our tests on ten compounds of lanthanides with 4f in the core, our DFT code's charge on the lanthanide was 0.03 to 0.08 e higher than VASP's, and no other element's differed by more."}, "notes": ["Sites are numbered by element in the order of the structure's list, and are given only where an element's atoms differ by 0.05 e or more.", "A Bader charge is not an oxidation state: in a salt it's usually smaller, and in an alloy it also counts how the atoms share the space.", "Our own script averages the atoms' charges, and gives any maximum of the density on a bond between two like atoms of a non-metal or metalloid to those atoms.", "Electrons between the atoms, as in an electride, count as an atom's unless the density has a maximum there.", "The values leave out spin–orbit coupling.", "The remaining notes are on the crystal's structure and ground state.", "Pr is calculated as trivalent, with its 4f electrons held in the core, so their moment and levels are left out. Its PAW file is pslibrary's, regenerated with an added f projector that was set by agreement with VASP.", "The ground state's values with spin–orbit coupling are our DFT code's without it, plus the changes that VASP finds in r²SCAN, since our DFT code can't add it with our PAW files that hold 4f electrons in the core."], "structure": {"origin_choice": 2, "cell": {"a": 4.416, "c": 10.448}, "sites": [["Pr", "2c", 0.25, 0.25, 0.2494], ["Au", "2a", 0.75, 0.25, 0], ["Au", "2c", 0.25, 0.25, 0.6296], ["Al", "2b", 0.75, 0.25, 0.5], ["Al", "2c", 0.25, 0.25, 0.87]], "relaxed_in": "r²SCAN", "starting_structure": "a calculated one from the Materials Project"}, "values": {"mean_charges_e": {"Pr": 1.61, "Au": -2.43, "Al": 1.62}, "charges_of_unlike_sites_e": {"Au1": -1.84, "Au2": -3.02}, "mean_basin_volumes_Å3": {"Pr": 21.1, "Au": 31.6, "Al": 8.8}}, "ground_state": {"method": "r²SCAN", "program": "our DFT code", "energy_above_hull_meV_per_atom": 0, "magnetic_order_without_4f_moments": "none"}, "run_times": {"this_property": ["Our DFT code, r²SCAN single point with Bader charges (10 atoms, 432 k-points): 34 s on 4 vCPUs (AMD EPYC)."]}}